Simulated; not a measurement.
{"formula": "CrNp2Cl8", "space_group": "C2/m", "property": "refractive index and optical absorption", "method": {"name": "r²SCAN+U+rVV10 by independent particles, moved to HSE06's gap, without excitons, local fields, phonons or spin–orbit coupling", "program": "dft", "known_error": "We have no test on magnets, and in our tests on 54 other crystals with direct gaps over 1.2 eV, it missed the refractive index measured below the gap by 3% on average."}, "notes": ["Spin–orbit coupling, which is left out, splits a partly filled f shell, and may change the gap and this spectrum markedly.", "The onsets share the error of HSE06's gap. We have no test on such magnets, and in our tests on four magnetic dioxides of actinides HSE06 missed the measured gap by 0.3 eV on average.", "The remaining notes are on the crystal's structure and ground state.", "A partly filled 5f shell has several states in r²SCAN, and a calculation can end in one that is up to 0.1 eV per atom above the lowest, with another gap and another ranking of the magnetic orders.", "The ground state's moments on neptunium are the spins alone, without the orbital moments that spin–orbit coupling brings. The real moments on neptunium, and their order, may be quite different, or they may vanish.", "r²SCAN puts the filled 5f levels of neptunium too high and the empty ones too low, so the real gap may be much wider than r²SCAN's, as it was by 1.5 to 2 eV in our tests of three dioxides.", "r²SCAN+U+rVV10 can choose the wrong magnetic order, or give one to a crystal that really has none."], "caution": "The crystal's structure or ground state is in some doubt; see the notes after the results.", "structure": {"cell": {"a": 19.519, "b": 3.975, "c": 7.295, "beta": 95.48}, "sites": [["Cr", "2a", 0, 0, 0], ["Np", "4i", 0.3475, 0, 0.671], ["Cl", "4i", 0.1038, 0, 0.535], ["Cl", "4i", 0.1232, 0, 0.0313], ["Cl", "4i", 0.2585, 0, 0.312], ["Cl", "4i", 0.4917, 0, 0.7718]], "relaxed_in": "r²SCAN+U+rVV10 (U = 1 eV on Cr)", "starting_structure": "a calculated one from the Alexandria database"}, "values": {"refractive_index_at_long_wavelengths": 1.9, "electronic_permittivity": 3.59, "refractive_index_at_589_nm": 1.94, "refractive_index_at_589_nm_by_polarisation": {"at 27° from c": 1.85, "at 32° from a": 1.94, "along b": 2.03}, "birefringence_at_long_wavelengths": 0.142, "birefringence_at_589_nm": 0.175, "abbe_number": 25, "onset_of_direct_absorption_at_1_per_μm_eV": 3.38, "onset_above_band_gap_eV": 0.57, "onset_of_direct_absorption_at_10_per_μm_eV": 4.12, "direct_absorption_at_589_nm_per_μm": 0, "efficiency_of_an_ideal_solar_cell_0.5_μm_thick_by_direct_absorption_percent": 1.6}, "ground_state": {"method": "r²SCAN+U+rVV10", "program": "dft", "energy_above_hull_meV_per_atom": 58, "magnetic_order": "ferrimagnetic", "kind_of_order_is_decided_in_this_method": false}, "notes_on_the_results": {"notes": ["Every transition is moved up by 1.61 eV, which makes the least direct gap 2.81 eV, as in HSE06. That is also its band gap, to within 0.02 eV.", "The transition across r²SCAN+U+rVV10's least direct gap, at Γ, is forbidden or nearly so: its Kane energy 2|p|²/m is under 0.01 eV. No transition at that point up to 3.0 eV higher has a mean Kane energy of 1 eV.", "Direct absorption that is under 1 per μm, but can still matter in a thick piece, begins at the least direct gap of 2.81 eV.", "Some polarisation reaches 1 per μm at 3.37 eV, and at 3.59 eV all of them do, a spread of 0.22 eV. The first polarisation lies along b and the last perpendicular to the ab plane, 90° apart.", "Up to 10 eV, the mean ε₂, smoothed by 0.1 eV, has peaks of 0.60 at 3.6 eV and 1.3 at 4.2 eV.", "Sunlight (AM1.5G) offers 3.1 mA/cm² above the band gap of 2.80 eV, of which a film 500 nm thick on a mirror, with no reflection at its front, absorbs 0.7. With only the radiative loss of a perfect absorber with that gap, a film's efficiency would be 1.6%. That is as uncertain as the absorption near the edge.", "The shift exceeds the gap that it corrects, so the strength of the absorption near the edge is uncertain. Where that absorption is strong, the index is uncertain too, even at long wavelengths. In a magnet one shift for all transitions is crude, and those within an ion's own shell, which colour many such crystals, are missing. Local fields would lower the index and the absorption most for light polarised perpendicular to its layers. In our tests on four layered semiconductors, that index less the one within the layers was 0.2 to 0.6 too high, so a large birefringence may be half the real one, and a small one many times too small or of the wrong sign. With Np, spin–orbit coupling could lower the edge by anything from almost nothing to about 1.2 eV, and no value from this spectrum is corrected for that. If p, d or f levels of Np form a band edge, spin–orbit coupling mixes them, which can brighten a weak or forbidden transition, though not one that parity forbids, and can shrink the spread between polarisations. r²SCAN+U+rVV10 misplaces the f levels of Np, so the transitions from or to them are unreliable.", "The remaining notes are on the crystal's structure and ground state.", "The magnetic order is undecided, since the lowest states are too close to rank with confidence."]}, "run_times": {"this_property": ["HSE06 single point with band energies, 2 runs (11 atoms, 36 k-points, bands at 4 k-points, spin-polarised): 5.0 to 9.2 min each on 16 vCPUs (Intel Xeon).", "PBEsol+U single point, 2 runs (11 atoms, 10 k-points, spin-polarised): 9 to 18 s each on 4 vCPUs (Intel Xeon).", "PBEsol+U search for the lowest filling of the orbitals (11 atoms, 10 k-points, spin-polarised, light settings): 75 s on 4 vCPUs (Intel Xeon).", "r²SCAN+U+rVV10 single point with independent-particle optics, 2 runs (11 atoms, 150 k-points, spin-polarised): 1.7 min (1 k-point for the optics, 46 empty bands) and 11 min (81 empty bands, k·p interpolation between the k-points) on 16 vCPUs (Intel Xeon).", "Together these used 7.3 vCPU-hours."]}}